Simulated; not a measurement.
{"formula": "GeSi", "space_group": "F-43m", "property": "point defect", "of": {"defect": "Co on Si's site"}, "method": {"name": "r²SCAN supercell at one k-point, searched from several starting structures in PBEsol, corrected for its size, and set against HSE06's band edges, with the energies of the states that are stable or nearly so from a larger supercell of 128 atoms", "program": "VASP 6.6.1, with our DFT code for the band edges and the permittivity, and pydefect 0.10.1 for the correction", "known_error": "Twenty-nine levels of Ti to Cu, nearly all in tetrahedral semiconductors, were 0.2 eV from measured ones on average, but both in gaps of over 3.5 eV were 0.8 too high; formation energies were 0.5 eV off for Schottky and Frenkel pairs, nearly all in halides, and a like calculation of neutral oxygen vacancies was 0.8 eV off; those tests had no larger supercell. This method failed a later check on 3d metals on a host atom's site, though it would have passed without the cases in Ge. It missed 8 of 35 measured levels, and we allowed at most a fifth. With each missed one put at a band edge, it was off by 19% of the gap on average, and a guess of mid-gap by 23%. That leaves out 10 more, which it hadn't been run for. Of the 19 in hosts other than Ge it missed 1, and was off by 10%, against that guess's 24%."}, "notes": ["Where Co has a partly filled d or f shell, its levels are less sure, since r²SCAN misplaces such a shell.", "Only the nearest neighbours are listed, so longer bonds may be left out."], "caution": "Some of these results are doubtful; see the notes after them.", "values": {"host_band_gap_eV": 1.1, "stable_charges": [0, -1], "transition_levels": [{"charges": "0/-1", "above_valence_band_eV": 0.49, "below_conduction_band_eV": 0.61}], "formation_energy_with_fermi_level_at_valence_band_top_eV": {"+1": 2.9, "0": 2.9, "-1": 3.39, "-2": 4.68, "-3": 6.16}, "formation_energy_with_fermi_level_in_mid_gap_eV": 2.84, "growth_for_these_energies": {"favours_the_defect": "most", "chemical_potentials_from_elements_at_0_K_eV": {"Co": -1.2, "Si": 0.0}, "in_equilibrium_with": ["the phases into which the crystal would decompose, in its place", "elemental Si", "solid CoSi₂ from the Materials Project"]}, "unpaired_electrons": {"0": 1, "-1": 2}, "capture_of_a_carrier": {"charge_before": 0, "captures": "electron", "zero_phonon_line_eV": 0.61, "relaxation_energy_eV": 0.15, "mean_phonon_energy_meV": 32, "huang_rhys_factor": 4.8, "classical_barrier_to_nonradiative_capture_eV": 0.34, "emission_peak_if_radiative_eV": 0.45, "emission_width_at_300_K_eV": 0.22}}, "structure": {"cell": {"a": 5.545}, "sites": [["Ge", "4a", 0, 0, 0], ["Si", "4c", 0.25, 0.25, 0.25]], "relaxed_in": "r²SCAN", "starting_structure": "a calculated one from the Materials Project"}, "ground_state": {"method": "r²SCAN", "program": "our DFT code", "energy_above_hull_meV_per_atom": 13, "magnetic_order": "none"}, "notes_on_the_results": {"notes": ["Charges from +1 to −3 were calculated, in a supercell of 54 atoms whose images lie 11.8 Å apart. There, at one mean-value k-point, away from Γ, VASP relaxed 27 defect structures with PBEsol, and then, with r²SCAN, the best at each charge that the defect held. A relaxation stops, often at its first step in the second functional, once it is predicted to gain under 4 meV more in the first or 8 meV in the second, and that gain is counted. One that runs out of steps may have up to 50 meV left. The size correction (after Kumagai and Oba) uses a static permittivity of 13.0.", "Aligned by the mean electrostatic potential, HSE06's valence-band top lies 0.20 eV below r²SCAN's, and its conduction-band bottom 0.13 eV above r²SCAN's, whose gap is 0.78 eV with the supercell's settings. Unless it is said below, a deep level stays put while those edges move, so its depth changes by that edge's shift.", "With r²SCAN, VASP also relaxed the states that are stable or nearly so in a larger supercell, of 128 atoms whose images lie 15.7 Å apart, and corrected them likewise. That changed their energies by −0.08 eV at +1, +0.10 eV at 0, +0.13 eV at −1 and +0.16 eV at −2. The results include those changes, while the structures, the relaxation that follows a capture and any other state's energy are the first cell's. Counting from the valence-band top, the first cell alone gave (0/−1) at 0.46 eV. A still larger cell might move the formation energy by up to as much again, either way.", "No positive state was found to be stable in the gap (though +1 misses by under 0.01 eV).", "At a charge of −1, with two unpaired electrons and 83% of the atoms' spin on one Co, it has 4 Ge at 2.30 Å, where Si had 4 Ge at 2.40 Å. At a charge of 0, with one unpaired electron and 79% of the atoms' spin on one Co, it has 4 Ge at 2.32 Å, where Si had 4 Ge at 2.40 Å.", "These energies put the crystal 13 meV per atom above its competing phases of other formulas, which is within the functional's error, so it is taken as level with them, which narrows the chemical potentials' range or fixes them.", "At a charge of 0 the defect can capture an electron from the conduction-band bottom, which frees 0.61 eV. The atoms then move, by 2.3 amu^½ Å in mass-weighted distance, and give 0.15 eV to phonons, so the emission peaks at 0.45 eV. By the forces that set off that motion, the phonons' mean energy is 32 meV, and so the Huang–Rhys factor is 4.8. That makes the band 0.16 eV wide at half its height in the cold, and 0.22 eV at 300 K. The two states' parabolas cross 0.34 eV up, which is the classical barrier to capture without light. Any error in HSE06's gap passes into these energies. Stiff modes rule the phonons' mean energy, so the Huang–Rhys factor is a lower bound. This isn't the light of a transition within Co's own d or f shells, which wasn't calculated. In our tests in GaN, this method's emission peaks were 0.15 to 0.9 eV too low.", "Another form of this crystal is 5 meV per atom lower, so this one may be unstable to a distortion that this supercell can't hold.", "The functionals r²SCAN, HSE06 and DD-RSH-CAM agree that this defect can turn negative (an acceptor level), and that it is stable at a charge of 0 and −1. A level counts here however deep it is, and needn't dope the crystal. The one level that can be compared is (0/−1): r²SCAN, HSE06 and DD-RSH-CAM put it 45%, 40% and 40% of the way up their gaps, and differ by 5% of the gap. These results aren't independent: each hybrid starts from r²SCAN's structures and spins and tries no other charge, and r²SCAN takes HSE06's band edges.", "Across a series of dopants on Si's site in this crystal, r²SCAN, HSE06 and DD-RSH-CAM mostly agree on the trend of the levels that all three give as values. Among 7 dopants, 18 pairs of those levels have the same charges and lie at least 5% of the gap apart in some functional, and all three put 15 of these pairs in the same order. That leaves out any level that one of them doesn't settle, on which they may agree less. On whether a dopant can turn positive, negative, both or neither anywhere in the gap, they agree for 11 of the 14 whose stable charges all three give.", "The remaining notes are on the crystal's structure and ground state.", "At its size, the gap in r²SCAN is typically 20 to 40% too narrow, by our tests, and can be under half the real one."]}, "run_times": {"this_property": ["Our DFT code, r²SCAN single point (2 atoms, 6×6×6 k-mesh): 2 s on 4 vCPUs (AMD EPYC 9R05).", "Our DFT code, HSE06 single point with band energies (2 atoms, 7×7×7 k-mesh, bands at 3 k-points): 6 s on 16 vCPUs (AMD EPYC).", "Our DFT code, r²SCAN single point with band energies (2 atoms, 432 k-points, bands at 4 k-points): 3 s on 4 vCPUs (Intel Xeon 6975P-C).", "Our DFT code, r²SCAN DFPT Γ-point phonons, permittivity and Born charges with their ground state (2 atoms, 7×7×7 k-mesh, 10×10×10 k-mesh for the density and further k-points of its own for the field's response): 12 s on 4 vCPUs (Intel Xeon 6975P-C).", "pydefect, finite-size charge corrections, 34 runs: 2 to 3 s each on 4 vCPUs, summing to 85 s.", "Its runs, timed or not, include those on the perfect crystal, and any on an element, but not those behind its hull of competing phases."]}}